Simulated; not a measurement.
{"series": "Splitting the dimer of MMe2F, in the gas", "what_changes": "the central atom, M", "about": "These values are gathered from the members' own records, and the series may have further members that aren't given here. A pair of members is compared in the methods that have both. The methods disagree on it if two put it in opposite orders, each by more than any stated margin, and it's otherwise too close to tell if one is within that margin. Signs are counted likewise. A percentage is null where the mean size is within the margin. Agreement between methods doesn't show that they're right.", "quantities": [{"quantity": "the reaction's enthalpy at 298 K, in kJ/mol", "methods_and_checks": ["Single points, in Gaussian bases, on PBE0-D3(BJ) structures, with shared vibrational and spin–orbit terms. CCSD(T) is in a triple-zeta basis, with MP2's correction to quadruple zeta. A member may never have been made. The check that follows covers only the members that are marked as within it. On 20 measured enthalpies of splitting dimers (halides of Li, Na, K, Al, Ga, In, Sn and Fe, and Al2Me6), ωB97M-V is off by a mean of 5 kJ/mol (3.1%), and passes the marks that were set beforehand."], "members": [{"member": "BMe2F", "note": "The lowest dimer found is a loose pair, with no bonded bridge.", "ωB97M-V": 11.9, "PBE0-D3(BJ)": 9.5, "r²SCAN-D4": 12.4, "ωB97M(2)": 10.6, "CCSD(T)": 11.9}, {"member": "AlMe2F", "note": "It's within the check. The dimer is bridged by 2 F.", "ωB97M-V": 183.6, "PBE0-D3(BJ)": 180.6, "r²SCAN-D4": 189.6, "ωB97M(2)": 180.0, "CCSD(T)": 186.5}, {"member": "GaMe2F", "note": "It's within the check. The dimer is bridged by 2 F.", "ωB97M-V": 161.0, "PBE0-D3(BJ)": 152.1, "r²SCAN-D4": 164.3, "ωB97M(2)": 159.9, "CCSD(T)": 163.9}, {"member": "InMe2F", "note": "It's within the check. The dimer is bridged by 2 F.", "ωB97M-V": 193.3, "PBE0-D3(BJ)": 181.7, "r²SCAN-D4": 195.2, "ωB97M(2)": 192.8, "CCSD(T)": 195.4}], "agreement": {"margin": 4.0, "all methods": {"on_each_member's_sign": {"agree": 4, "disagree": 0}, "on_each_pair's_order": {"agree": 5, "disagree": 0, "too_close_to_tell": 1}}, "PBE0-D3(BJ) against ωB97M-V": {"on_each_member's_sign": {"agree": 4, "disagree": 0}, "on_each_pair's_order": {"agree": 5, "disagree": 0, "too_close_to_tell": 1}, "mean_difference": -6.48, "mean_absolute_difference_as_percent_of_the_mean_size": 4.7, "mean_absolute_difference_in_changes_between_members_as_percent_of_their_mean_size": 5.9}, "r²SCAN-D4 against ωB97M-V": {"on_each_member's_sign": {"agree": 4, "disagree": 0}, "on_each_pair's_order": {"agree": 6, "disagree": 0}, "mean_difference": 2.92, "mean_absolute_difference_as_percent_of_the_mean_size": 2.1, "mean_absolute_difference_in_changes_between_members_as_percent_of_their_mean_size": 3.2}, "ωB97M(2) against ωB97M-V": {"on_each_member's_sign": {"agree": 4, "disagree": 0}, "on_each_pair's_order": {"agree": 6, "disagree": 0}, "mean_difference": -1.62, "mean_absolute_difference_as_percent_of_the_mean_size": 1.2, "mean_absolute_difference_in_changes_between_members_as_percent_of_their_mean_size": 1.7}, "CCSD(T) against ωB97M-V": {"on_each_member's_sign": {"agree": 4, "disagree": 0}, "on_each_pair's_order": {"agree": 6, "disagree": 0}, "mean_difference": 1.98, "mean_absolute_difference_as_percent_of_the_mean_size": 1.4, "mean_absolute_difference_in_changes_between_members_as_percent_of_their_mean_size": 1.7}}}]}